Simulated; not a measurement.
{"formula": "Ru2CrSi", "space_group": "Fm-3m", "property": "band gap and magnetic moments under pressure", "method": {"name": "r²SCAN, from cells of slightly less and more volume with the shape and atoms relaxed, at 0 K", "program": "dft", "known_error": "In our tests of r²SCAN on nine mostly stiff crystals without moments, the gap's dE/d ln V was on average 1.0 eV from the measured one and its dE/dP 7 meV per GPa, though a soft crystal's error per GPa can be many times that, and those tests say nothing of a magnet's slopes."}, "notes": ["The remaining notes are on the crystal's structure and ground state.", "In an intermetallic compound, boride, carbide or silicide of a transition metal, the gap in r²SCAN can be too wide as well as too narrow.", "r²SCAN can choose the wrong magnetic order, or give one to a crystal that really has none."], "values": {"gap_slope_with_pressure_meV_per_GPa": 4.5, "gap_slope_with_log_volume_eV": -1.22, "least_direct_gap_slope_with_log_volume_eV": -1.22, "log_moment_slope_with_log_volume": 0.89, "hydrostatic_bulk_modulus_GPa": 272}, "structure": {"cell": {"a": 5.879}, "sites": [["Ru", "8c", 0.25, 0.25, 0.25], ["Cr", "4a", 0, 0, 0], ["Si", "4b", 0.5, 0.5, 0.5]], "relaxed_in": "r²SCAN", "starting_structure": "a calculated one from the Materials Project"}, "ground_state": {"method": "r²SCAN", "program": "dft", "energy_above_hull_meV_per_atom": 0, "band_gap_eV": 0.32, "magnetic_order": "antiferromagnetic"}, "notes_on_the_results": {"notes": ["With 1% less and more volume (steps of 0.01 in ln V), and the shape and atoms relaxed, in the same magnetic order, the pressure changes by +2.79 and −2.66 GPa, which is a bulk modulus of 272 GPa.", "The r²SCAN gap changes by +12 meV when squeezed and by −12 meV when stretched, so dE/d ln V is −1.22 eV and dE/dP is 4.5 meV per GPa.", "The gap stays direct, so the least direct gap has nearly the same slope.", "The integral of the spin density's size, which is 0.66 μB per atom, changes by −0.88% when squeezed and by +0.90% when stretched, so d ln m/d ln V is 0.89."]}, "run_times": {"this_property": ["r²SCAN relaxation in a fixed cell, 5 runs (16 atoms, 200 k-points, spin-polarised, 1 step): 14 to 19 s each on 16 vCPUs, summing to 83 s.", "r²SCAN single point with band energies, 3 runs (16 atoms, 200 k-points, bands at 37 k-points, spin-polarised): 12 to 16 s each on 16 vCPUs (AMD EPYC), summing to 43 s.", "Together these used 34 vCPU-minutes."]}}